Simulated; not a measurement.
{"material": "amorphous Si₆₄Zn₁₄Ca₁₁P₁₁ oxide", "family": "silicate glasses and oxynitrides", "design": {"base": "Si", "second": "Zn", "second_percent": 14, "third": "Ca", "third_percent": 11, "fourth": "P", "fourth_percent": 11, "nitrogen": 0}, "nominal_atomic_percent": {"Ca": 3.92, "O": 64.35, "P": 3.92, "Si": 22.82, "Zn": 4.99}, "method": "One cell of this glass, which learned potentials quenched from the melt and DFT then relaxed. One cell's values scatter about the glass's. Springs kept the hot anions from pairing. So fast a quench leaves more disorder than a real glass has, and the composition may really crystallise or unmix. VASP then calculated the cells in r²SCAN+rVV10 at one k-point, without spin. A cell counts as relaxed if no force is over 0.15 eV/Å. A learned potential proposes how the ions follow a strain or a field, and directions in which it slides are pinned. That can leave one cell's modulus a fifth too high. The moduli are Voigt's averages, an upper bound. Neighbours are counted within 1.32 times the cation's usual distance to its three nearest anions, and their means are over the cations. The mean bond length averages each kind of bond's median. The formation energy is from the elements' crystals and molecules, whose runs had their own cutoff and k-meshes, with no correction. The electrons' responses are plain r²SCAN's. The spectrum is of independent electrons on a finer mesh, with the empty bands raised by HSE06's shift. Tauc's line is fitted where α is 30,000 to 200,000 per cm, and no gap is given where it ends well below the cells' lowest transitions. The index is at 633 nm, from ε∞ in a finite field, with that spectrum's dispersion.", "check_against_measurements": {"summary": "Against measurements on dense films and bulk glasses of oxides and oxynitrides, this method's mean error, and its root-mean-square error in a change, were: density 1% low and 5% (45 cases); Young's modulus 18% low and 21% (29 cases); index 1% high and 3% (34 cases); dielectric constant κ 3% low and 37% (76 cases); Tauc gap 13% low and 23% (31 cases, and 1 with no value). Over amorphous materials of all sorts, they were 1% high and 2% for 50 bond lengths, and 1% high and 13% for 53 coordination numbers. No formation energy or thermal conductivity was compared.", "properties": {"density": {"bar": "met", "least_change_taken_as_resolved": "12%"}, "Young's modulus": {"bar": "missed, with an error in a change of 21% (23% among films), against a bar of 11% and 64% for predicting no change", "least_change_taken_as_resolved": "26%"}, "refractive index": {"bar": "missed, with an error in a change of 4.1% among films, against a bar of 3.5% and 19% for predicting no change", "least_change_taken_as_resolved": "7%"}, "dielectric constant κ": {"bar": "missed, with an error in a change of 37% (45% among films), against a bar of 15% and 90% for predicting no change", "least_change_taken_as_resolved": "57%"}, "Tauc gap": {"bar": "missed, with an error in a change of 23%, against a bar of 9% and 39% for predicting no change", "least_change_taken_as_resolved": "26%"}, "mean bond length": {"bar": "missed, with an error in a change of 2.7% among films, against a bar of 2% and 22% for predicting no change", "least_change_taken_as_resolved": "4%"}, "mean coordination number": {"bar": "missed, with an error in a change of 13% (15% among films), against a bar of 10% and 69% for predicting no change", "least_change_taken_as_resolved": "17%"}}}, "atoms_in_the_cell": {"Ca": 4, "O": 65, "P": 4, "Si": 23, "Zn": 5}, "density_g_per_cm3": 2.752, "youngs_modulus_gpa": 64.066, "mean_coordination": 4.167, "mean_bond_length_angstrom": 1.768, "formation_energy_ev_per_atom": -2.802, "bulk_modulus_gpa": 36.834, "shear_modulus_gpa": 26.471, "failures": [], "structure_from_the_learned_potential": {"cubic_cell_side_angstrom": 11.163, "positions_angstrom": {"Ca": [[5.704, 9.913, 7.654], [1.636, 1.067, 0.008], [5.996, 3.693, 2.795], [5.909, 0.712, 4.711]], "O": [[11.017, 7.805, 1.304], [3.884, 1.443, 11.032], [10.966, 2.931, 6.357], [2.4, 0.72, 4.426], [8.343, 2.425, 9.44], [10.827, 4.714, 8.312], [2.161, 3.357, 4.03], [4.699, 9.495, 9.859], [8.348, 6.586, 3.202], [1.666, 7.122, 6.92], [8.452, 8.698, 4.6], [4.339, 10.867, 6.009], [10.69, 3.53, 10.786], [0.337, 9.525, 8.367], [6.848, 10.553, 3.111], [9.499, 7.89, 7.823], [9.837, 8.738, 10.303], [1.939, 9.027, 2.402], [0.143, 10.438, 1.115], [9.623, 0.899, 11.135], [8.308, 2.972, 1.998], [4.449, 1.933, 3.271], [8.636, 6.921, 0.719], [8.745, 9.956, 1.515], [6.957, 8.299, 1.935], [6.069, 2.806, 10.437], [10.738, 9.398, 3.435], [1.809, 0.007, 6.873], [2.527, 10.464, 9.334], [10.778, 3.393, 2.911], [4.44, 3.875, 0.991], [9.155, 1.324, 7.004], [9.905, 0.918, 2.566], [2.534, 8.094, 10.306], [2.02, 3.989, 7.508], [8.072, 6.476, 6.005], [7.283, 10.752, 6.287], [0.551, 0.926, 9.082], [0.314, 5.324, 5.785], [1.673, 4.964, 9.932], [6.296, 2.791, 7.726], [3.777, 3.571, 9.509], [6.349, 2.971, 5.04], [6.194, 7.283, 4.468], [9.962, 10.341, 5.829], [1.569, 4.802, 1.832], [9.065, 10.416, 8.351], [1.858, 2.039, 2.107], [9.08, 2.26, 4.527], [7.649, 5.762, 8.396], [6.206, 7.604, 7.359], [4.519, 5.378, 3.596], [2.33, 9.388, 5.04], [3.584, 5.932, 8.293], [3.524, 8.571, 7.959], [6.094, 5.151, 6.574], [6.304, 0.566, 9.073], [3.993, 7.956, 3.461], [4.002, 6.899, 5.84], [6.572, 5.804, 1.621], [8.407, 3.788, 6.514], [10.519, 6.199, 10.325], [10.712, 7.798, 5.463], [1.655, 7.049, 4.198], [6.472, 10.389, 0.616]], "P": [[7.577, 6.848, 1.842], [6.944, 6.328, 7.18], [7.188, 9.909, 1.822], [3.293, 9.049, 9.498]], "Si": [[9.411, 2.616, 6.054], [6.772, 2.107, 9.127], [0.821, 6.847, 5.571], [0.381, 9.125, 2.064], [1.2, 3.518, 2.682], [0.083, 4.766, 9.991], [8.761, 10.919, 6.776], [4.673, 6.772, 4.357], [2.796, 10.853, 5.618], [7.764, 7.264, 4.612], [4.497, 2.952, 10.853], [9.825, 0.007, 1.251], [6.751, 3.62, 6.422], [9.481, 2.429, 2.969], [3.252, 7.108, 7.24], [2.888, 1.951, 3.496], [0.531, 4.224, 6.95], [2.493, 8.398, 3.785], [2.804, 4.619, 8.819], [10.051, 7.446, 0.078], [10.0, 9.086, 4.829], [9.985, 9.078, 8.707], [1.251, 10.85, 8.333]], "Zn": [[9.788, 1.16, 9.165], [9.487, 6.091, 8.141], [5.211, 0.081, 10.621], [3.394, 5.058, 2.076], [8.904, 2.836, 0.129]]}}, "structure_relaxed_by_dft": {"cubic_cell_side_angstrom": 11.149, "positions_angstrom": {"Ca": [[5.69, 9.9, 7.647], [1.635, 1.079, 11.148], [5.98, 3.686, 2.778], [5.909, 0.712, 4.7]], "O": [[11.025, 7.787, 1.307], [3.879, 1.434, 11.027], [10.957, 2.911, 6.351], [2.382, 0.719, 4.405], [8.335, 2.449, 9.42], [10.817, 4.683, 8.316], [2.159, 3.363, 4.019], [4.683, 9.48, 9.853], [8.33, 6.55, 3.207], [1.664, 7.107, 6.915], [8.446, 8.688, 4.572], [4.333, 10.878, 6.005], [10.707, 3.492, 10.787], [0.336, 9.523, 8.351], [6.84, 10.535, 3.107], [9.506, 7.861, 7.809], [9.83, 8.714, 10.291], [1.95, 9.032, 2.397], [0.141, 10.425, 1.096], [9.576, 0.884, 11.115], [8.288, 2.967, 1.999], [4.442, 1.924, 3.255], [8.635, 6.916, 0.739], [8.734, 9.931, 1.526], [6.957, 8.277, 1.955], [6.063, 2.804, 10.432], [10.734, 9.403, 3.426], [1.801, 0.023, 6.856], [2.523, 10.461, 9.317], [10.762, 3.401, 2.91], [4.412, 3.875, 0.988], [9.122, 1.323, 7.006], [9.897, 0.92, 2.557], [2.507, 8.096, 10.277], [2.027, 3.985, 7.492], [8.063, 6.477, 6.012], [7.262, 10.727, 6.275], [0.543, 0.937, 9.071], [0.299, 5.314, 5.785], [1.682, 4.959, 9.916], [6.282, 2.793, 7.714], [3.771, 3.545, 9.488], [6.347, 2.975, 5.021], [6.188, 7.279, 4.471], [9.944, 10.342, 5.815], [1.564, 4.822, 1.821], [9.045, 10.387, 8.338], [1.846, 2.049, 2.092], [9.071, 2.249, 4.526], [7.627, 5.77, 8.402], [6.189, 7.6, 7.353], [4.519, 5.37, 3.59], [2.338, 9.377, 5.037], [3.597, 5.929, 8.29], [3.517, 8.572, 7.944], [6.087, 5.153, 6.565], [6.308, 0.565, 9.063], [3.997, 7.949, 3.45], [3.999, 6.892, 5.832], [6.568, 5.788, 1.602], [8.4, 3.791, 6.509], [10.505, 6.168, 10.326], [10.701, 7.795, 5.453], [1.657, 7.037, 4.191], [6.464, 10.345, 0.619]], "P": [[7.57, 6.827, 1.845], [6.932, 6.328, 7.182], [7.18, 9.879, 1.826], [3.28, 9.045, 9.481]], "Si": [[9.398, 2.608, 6.053], [6.765, 2.112, 9.114], [0.816, 6.835, 5.566], [0.391, 9.12, 2.056], [1.197, 3.534, 2.67], [0.094, 4.742, 9.991], [8.74, 10.901, 6.771], [4.671, 6.767, 4.352], [2.79, 10.849, 5.606], [7.759, 7.254, 4.611], [4.489, 2.945, 10.841], [9.806, 0.001, 1.247], [6.742, 3.621, 6.41], [9.469, 2.429, 2.969], [3.253, 7.102, 7.234], [2.877, 1.95, 3.481], [0.53, 4.209, 6.945], [2.495, 8.388, 3.779], [2.813, 4.612, 8.803], [10.049, 7.427, 0.087], [9.992, 9.082, 4.816], [9.977, 9.056, 8.695], [1.247, 10.85, 8.317]], "Zn": [[9.765, 1.165, 9.155], [9.475, 6.065, 8.152], [5.214, 0.072, 10.62], [3.393, 5.084, 2.067], [8.892, 2.834, 0.131]]}}, "run_times": ["melt and quench on the learned potential PET-MAD-S 1.6 (with VASP's single points, to correct its pressure), 6 runs (101 atoms): 3,363 to 9,725 s each on 4 vCPUs (AMD EPYC, Intel Xeon).", "r²SCAN+rVV10 relaxation in VASP, 6 runs (101 atoms): 469 to 3,201 s each on 16 vCPUs (AMD EPYC, Intel Xeon).", "r²SCAN response to a field in VASP, 4 runs (101 atoms): 1,365 to 2,714 s each on 16 vCPUs (AMD EPYC).", "r²SCAN response to a field in VASP (again, by damped steps, as the Born charges had missed their sum rule), 2 runs (101 atoms): 2,842 to 3,633 s each on 16 vCPUs (AMD EPYC).", "r²SCAN+rVV10 force constants in VASP, 4 runs (101 atoms): 1,068 to 1,928 s each on 16 vCPUs (AMD EPYC).", "r²SCAN+rVV10 elastic constants in VASP, 5 runs (101 atoms): 1,802 to 3,283 s each on 16 vCPUs (AMD EPYC, Intel Xeon).", "HSE06 levels in VASP, 4 runs (101 atoms): 153 to 247 s each on 16 vCPUs (AMD EPYC, Intel Xeon).", "r²SCAN optical spectrum in VASP, 4 runs (101 atoms): 639 to 1,029 s each on 16 vCPUs (AMD EPYC).", "r²SCAN+rVV10 elastic constants in VASP, with no result: 3,248 s on 16 vCPUs (AMD EPYC)."]}